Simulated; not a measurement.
{"conductor": "Ir (fcc)", "boundary": "Σ67 (972)[-111] symmetric tilt boundary", "disorientation_deg": 24.4, "series": ["The resistance of grain boundaries in Ir (fcc): symmetric tilt about [-111]", "The resistance of the Σ67 (972)[-111] symmetric tilt boundary in cubic conductors"], "method": "Landauer transmission at zero bias between two semi-infinite perfect crystals, from plane-wave PAW DFT in our DFT code, in r²SCAN, PBEsol, LAK (the meta-GGA of Lebeda, Aschebrock and Kümmel) and PBEsol+SOC (with spin–orbit coupling), all on one structure. The junction's potential comes from a slab of 288 atoms, with about 15 Å or more of each crystal, k-points that span 38 Å or more, a Gaussian smearing of 0.1 eV and no search for lower electronic states. Each crystal's potential comes from a bulk run of its own. The plane waves fade out smoothly around 570 eV in r²SCAN, 330 eV in PBEsol, 570 eV in LAK and 330 eV in PBEsol+SOC. The conductance per area, G, is averaged over the electrons' energies at 300 K, with the atoms at rest, and is summed over 226 inequivalent k-points in r²SCAN, which the program refined. With G₁ and G₂ the perfect crystals' ballistic conductances, the specific resistance is 1/G − (1/G₁ + 1/G₂)/2, a formula that takes the arriving electrons' directions to be randomised. 1 fΩ m² is 10⁻¹⁵ Ω m². In r²SCAN, PBEsol, LAK and PBEsol+SOC we left out the program's second self-consistent run, at 300 K and on refined k-points.", "structure_found_by": "The clean boundary is flat, ordered and at 0 K. 1,270 trials on interatomic potentials, ranked by the learned potential PET-MAD, proposed its forms. r²SCAN relaxed the best in a periodic bicrystal, whose boundaries are about 12 Å apart, and this is the lowest that ended soundly, or the simplest that ties with it. It was then set between two perfect crystals at r²SCAN's lattice, which were held at the offset of that bicrystal's grains, and r²SCAN relaxed the 18 Å between them again, in a slab with about 7 Å or more of each.", "tests": "On 15 ordered grain boundaries in 11 conductors, 25 Å of each crystal in the slab changed the resistance by at most 0.5%. Relaxing a region about 10 Å thicker around each of those boundaries changed its resistance by at most 2%. As a second code, SIESTA with TBtrans repeated 200 of our smaller ordered boundaries in PBEsol, on the same structures and by the same formula. Of those, 95 had a guest, and 183 were drawn at random. It gave no result on 2 more. Our DFT code's whole resistance differed from SIESTA's by a median 1.3%, and by at most 20%.", "lab_check": "This method missed its lab check. As a share of what measured polycrystals show for each boundary crossed, which is itself uncertain by up to twofold, the median resistance of clean coincidence boundaries was about 90% in Al, 20% in Cu and 20% in Ni. Against less certain measurements it was about 50% in Au and 80% in Mo. Aluminium's coherent twin resisted 9 times as much as in its one measurement, in each of two programs. Earlier studies by this method missed too, as real boundaries in bulk metals resisted more than the calculated ones.", "doubts": ["Some of these results are doubtful; see the notes after them."], "results": {"r²SCAN": {"specific_resistance_fOhm_m2": 0.485, "conductance_per_fOhm_m2": 1.019, "perfect_crystal's_ballistic_conductance_per_fOhm_m2": 2.01, "percent_of_channels_reflected": 49.4, "program's_estimate_of_the_k_sum's_error_in_the_conductance_percent": 0.9}, "PBEsol": {"specific_resistance_fOhm_m2": 0.475, "conductance_per_fOhm_m2": 1.033, "perfect_crystal's_ballistic_conductance_per_fOhm_m2": 2.03, "percent_of_channels_reflected": 49.1, "program's_estimate_of_the_k_sum's_error_in_the_conductance_percent": 0.9}, "LAK": {"specific_resistance_fOhm_m2": 0.509, "conductance_per_fOhm_m2": 0.9866, "perfect_crystal's_ballistic_conductance_per_fOhm_m2": 1.98, "percent_of_channels_reflected": 50.3, "program's_estimate_of_the_k_sum's_error_in_the_conductance_percent": 0.9}, "PBEsol+SOC": {"specific_resistance_fOhm_m2": 0.517, "conductance_per_fOhm_m2": 0.964, "perfect_crystal's_ballistic_conductance_per_fOhm_m2": 1.92, "percent_of_channels_reflected": 49.8, "program's_estimate_of_the_k_sum's_error_in_the_conductance_percent": 0.9}}, "range_across_methods_as_percent_of_their_mean": 8.4, "resistivity_that_one_such_boundary_across_a_line_every_10_nm_would_add_uOhm_cm": {"r²SCAN": 4.85, "PBEsol": 4.75, "LAK": 5.09, "PBEsol+SOC": 5.17}, "copper_calculated_likewise": {"boundary": "Σ67 (972)[-111] symmetric tilt boundary", "specific_resistance_fOhm_m2": {"r²SCAN": 0.13, "PBEsol": 0.129, "LAK": 0.134}, "this_boundary's_over_that": {"r²SCAN": 3.7, "PBEsol": 3.7, "LAK": 3.8}}, "the_boundary": {"about": "In r²SCAN, for the clean boundary in the periodic bicrystal. A bond joins atoms within 3.28 Å. An atom is disturbed if its neighbours lie, as a root mean square, over a tenth of the shortest bond from their places in either grain.", "lattice_constants_A": [3.845, 3.845, 3.845], "energy_J_m2": 1.928, "excess_volume_A3_per_A2": 0.39, "repeat's_area_A2": 85.6, "the_boundary's_plane_is": "a glide plane", "disturbed_atoms_per_nm2": 30.4, "net_bonds_missing_per_nm2": 21.0, "shortest_distances_A": {"bicrystal": {"Ir–Ir": 2.39}, "bulk": {"Ir–Ir": 2.72}}}, "its_electrons": {"method": "r²SCAN", "percent_reflected_at_0.15_eV_below_the_Fermi_level_at_it_and_0.15_eV_above": [50, 49, 49], "least_and_most_Bader_charge_e": {"between_the_crystals": {"Ir": [-0.04, 0.04]}, "in_the_lower_crystal": {"Ir": 0.0}}}, "structure": {"repeat_in_the_plane_A": [[6.6597, 0.0, 0.0], [2.2199, 12.8486, 0.0]], "lower_crystal": {"fills_the_heights_below_A": 3.183, "vectors_A": [[6.6597, 0.0, 0.0], [2.2199, 12.8486, 0.0], [-2.2199, -5.6572, 0.1661]], "atoms_A": [["Ir", 7.77, 12.465, 6.09]]}, "atoms_between_A": [["Ir", 1.109, 5.851, 3.264], ["Ir", 5.546, 0.188, 3.436], ["Ir", 5.546, 7.383, 3.598], ["Ir", 3.323, 1.73, 3.759], ["Ir", 3.322, 8.922, 3.915], ["Ir", 1.107, 3.27, 4.082], ["Ir", 7.769, 10.452, 4.282], ["Ir", 5.545, 4.793, 4.442], ["Ir", 5.547, 11.989, 4.61], ["Ir", 3.319, 6.329, 4.762], ["Ir", 1.101, 0.672, 4.923], ["Ir", 7.764, 7.865, 5.079], ["Ir", 5.549, 2.206, 5.237], ["Ir", 5.545, 9.402, 5.393], ["Ir", 3.333, 3.742, 5.599], ["Ir", 3.331, 10.938, 5.768], ["Ir", 1.108, 5.283, 5.929], ["Ir", 7.767, 12.468, 6.096], ["Ir", 5.541, 6.808, 6.249], ["Ir", 3.331, 1.153, 6.411], ["Ir", 3.323, 8.342, 6.556], ["Ir", 1.112, 2.7, 6.721], ["Ir", 7.771, 9.885, 6.936], ["Ir", 5.551, 4.225, 7.091], ["Ir", 5.552, 11.418, 7.27], ["Ir", 3.326, 5.753, 7.436], ["Ir", 1.108, 0.096, 7.594], ["Ir", 7.764, 7.298, 7.747], ["Ir", 5.547, 1.641, 7.887], ["Ir", 5.545, 8.847, 8.017], ["Ir", 3.331, 3.174, 8.255], ["Ir", 3.326, 10.36, 8.427], ["Ir", 1.115, 4.704, 8.593], ["Ir", 7.763, 11.872, 8.774], ["Ir", 5.538, 6.205, 8.908], ["Ir", 3.334, 0.586, 9.084], ["Ir", 3.301, 7.799, 9.201], ["Ir", 1.101, 2.159, 9.334], ["Ir", 7.773, 9.312, 9.638], ["Ir", 5.568, 3.632, 9.761], ["Ir", 5.568, 10.801, 9.966], ["Ir", 3.339, 5.131, 10.142], ["Ir", 3.321, 12.303, 10.246], ["Ir", 7.747, 6.7, 10.366], ["Ir", 5.564, 1.058, 10.476], ["Ir", 5.536, 8.252, 10.538], ["Ir", 3.372, 2.614, 10.94], ["Ir", 3.341, 9.772, 11.129], ["Ir", 1.11, 4.133, 11.368], ["Ir", 5.543, 5.534, 11.702], ["Ir", 3.338, -0.016, 11.711], ["Ir", 3.337, 7.194, 11.736], ["Ir", 7.724, 11.105, 11.752], ["Ir", 1.172, 1.517, 11.785], ["Ir", 5.611, 7.941, 12.905], ["Ir", 3.284, 4.681, 12.938], ["Ir", 5.557, 0.77, 12.954], ["Ir", 1.118, 6.408, 12.979], ["Ir", 3.324, 11.958, 12.988], ["Ir", 5.55, 10.557, 13.322], ["Ir", 5.561, 3.348, 13.561], ["Ir", 7.811, 9.039, 13.75], ["Ir", 1.096, 1.828, 14.153], ["Ir", 3.344, 7.482, 14.214], ["Ir", 3.307, 0.275, 14.324], ["Ir", 5.541, 5.879, 14.444], ["Ir", 7.778, 11.555, 14.548], ["Ir", 1.129, 4.377, 14.724], ["Ir", 3.348, 10.057, 14.93], ["Ir", 3.333, 2.888, 15.053], ["Ir", 5.54, 8.583, 15.356], ["Ir", 5.521, 1.375, 15.49], ["Ir", 7.774, 7.011, 15.606], ["Ir", 3.318, 12.63, 15.783], ["Ir", 3.323, 5.447, 15.917], ["Ir", 5.555, 11.129, 16.097], ["Ir", 5.546, 3.935, 16.263], ["Ir", 7.77, 9.599, 16.435], ["Ir", 1.106, 2.423, 16.674], ["Ir", 3.327, 8.065, 16.803], ["Ir", 3.324, 0.873, 16.943], ["Ir", 5.548, 6.52, 17.097], ["Ir", 7.766, 12.178, 17.254], ["Ir", 1.112, 4.994, 17.42], ["Ir", 3.332, 10.649, 17.599], ["Ir", 3.331, 3.461, 17.754], ["Ir", 5.552, 9.125, 17.969], ["Ir", 5.543, 1.918, 18.135], ["Ir", 7.771, 7.577, 18.279], ["Ir", 1.101, 0.384, 18.442], ["Ir", 3.327, 6.044, 18.594], ["Ir", 5.548, 11.707, 18.761], ["Ir", 5.551, 4.514, 18.922], ["Ir", 7.772, 10.166, 19.091], ["Ir", 1.105, 2.978, 19.297], ["Ir", 3.329, 8.63, 19.454], ["Ir", 3.324, 1.441, 19.611], ["Ir", 5.541, 7.096, 19.768], ["Ir", 7.759, 12.753, 19.929], ["Ir", 1.107, 5.565, 20.08], ["Ir", 3.326, 11.217, 20.248], ["Ir", 3.329, 4.028, 20.408], ["Ir", 5.547, 9.694, 20.609], ["Ir", 5.542, 2.498, 20.775], ["Ir", 7.763, 8.154, 20.931], ["Ir", 1.106, 0.959, 21.092], ["Ir", 3.326, 6.612, 21.254], ["Ir", 5.549, 12.275, 21.426]], "upper_crystal": {"fills_the_heights_above_A": 21.507, "vectors_A": [[-6.6597, 0.0, 0.0], [-2.2199, -12.8486, 0.0], [2.2199, 5.6572, 0.1661]], "atoms_A": [["Ir", 1.11, 0.384, 18.435]]}}, "notes_on_the_results": {"doubts": ["In the transmission's longer slab r²SCAN leaves a force of 0.13 eV/Å on a relaxed atom."]}, "run_times": ["r²SCAN relaxation between two leads, in our DFT code (192 atoms): 29 s on one H100.", "r²SCAN transmission in our DFT code (288 atoms): 434 s on one H100.", "PBEsol transmission in our DFT code (288 atoms): 354 s on one H100.", "LAK transmission in our DFT code (288 atoms): 451 s on one H100.", "PBEsol+SOC transmission in our DFT code (288 atoms): 2,851 s on one H100."]}